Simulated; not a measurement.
{"series": "A free film of polar orthorhombic (Pca2₁) HfO2 with (111) faces, 5 layers of cations thick, at -1.5% biaxial strain", "what_changes": "what cancels the polarisation's bound charge", "about": "These values are gathered from the members' own records, and the series may have further members that aren't given here. A pair of members is compared in the methods that have both. The methods disagree on it if two put it in opposite orders, each by more than any stated margin, and it's otherwise too close to tell if one is within that margin. Signs are counted likewise. A percentage is null where the mean size is within the margin. Agreement between methods doesn't show that they're right.", "quantities": [{"quantity": "the film's gap, in eV", "methods_and_checks": [{"for": ["nothing"], "about": "Single points, in VASP unless another code is named, on r²SCAN+rVV10 structures that the learned potential PET-MAD searched, at 0 K with static nuclei. One-shot HSE06 is HSE06's energy and levels on r²SCAN+rVV10's orbitals, without self-consistency. The crystals' ionisation energies in HSE06, one-shot or self-consistent, against 9 from photoemission on oxides and GaN: 7% off on average (our mark is 10%), and 3 are too large in size; the changes between them are 71% off (mark 50%), and 24 of 27 go the right way. This missed our marks. A search with twice the effort, from another seed, found a lower form, by over 0.02 J/m², in 0 of 40 bare films that keep their phase. The largest gain was 0.00 J/m², or 0% of their mean surface energy. The records give the forms so found, but a film with no such start may have missed as much. One-shot gaps are wider than self-consistent ones by 10% in TiO2, 32% in CeO2, and within 5% of them in our other compounds that had both."}, {"for": ["1 × (OH⁻ added on the polarisation's positive face and H⁺ added on its negative one)"], "about": "Single points, in VASP unless another code is named, on r²SCAN+rVV10 structures that the learned potential PET-MAD searched, at 0 K with static nuclei. One-shot HSE06 is HSE06's energy and levels on r²SCAN+rVV10's orbitals, without self-consistency. The crystals' ionisation energies in HSE06, one-shot or self-consistent, against 9 from photoemission on oxides and GaN: 7% off on average (our mark is 10%), and 3 are too large in size; the changes between them are 71% off (mark 50%), and 24 of 27 go the right way. This missed our marks. A search with twice the effort, from another seed, found a lower form, by over 0.02 J/m², in 3 of 34 films with an ending or moved ions that keep their phase. The largest gain was 0.09 J/m², or 8% of their mean surface energy. The records give the forms so found, but a film with no such start may have missed as much. With hydrogen on the faces, the levels depend on which of several nearly tied arrangements is lowest. In 33 of our first 94 watered films with several forms, those within 0.1 eV of each other differed by over 0.5 eV in the vacuum's step, and by up to 1.9 eV, or 30% of an ionisation energy. One-shot gaps are wider than self-consistent ones by 10% in TiO2, 32% in CeO2, and within 5% of them in our other compounds that had both."}], "members": [{"member": "nothing", "note": "Its faces have over 11 μC/cm² of uncancelled charge.", "r²SCAN+rVV10": 2.84, "one-shot HSE06": 4.02}, {"member": "1 × (OH⁻ added on the polarisation's positive face and H⁺ added on its negative one)", "r²SCAN+rVV10": 4.55, "one-shot HSE06": 5.78}], "agreement": {"margin": 0.05, "one-shot HSE06 against r²SCAN+rVV10": {"on_each_member's_sign": {"agree": 2, "disagree": 0}, "on_each_pair's_order": {"agree": 1, "disagree": 0}, "mean_difference": 1.21, "mean_absolute_difference_as_percent_of_the_mean_size": 32.6, "mean_absolute_difference_in_changes_between_members_as_percent_of_their_mean_size": 2.9}}}, {"quantity": "the vacuum's level beside the polarisation's negative face, over that beside its positive one, in eV", "methods_and_checks": [{"for": ["nothing"], "about": "Single points, in VASP unless another code is named, on r²SCAN+rVV10 structures that the learned potential PET-MAD searched, at 0 K with static nuclei. One-shot HSE06 is HSE06's energy and levels on r²SCAN+rVV10's orbitals, without self-consistency. It hasn't been checked against measurements. A search with twice the effort, from another seed, found a lower form, by over 0.02 J/m², in 0 of 40 bare films that keep their phase. The largest gain was 0.00 J/m², or 0% of their mean surface energy. The records give the forms so found, but a film with no such start may have missed as much."}, {"for": ["1 × (OH⁻ added on the polarisation's positive face and H⁺ added on its negative one)"], "about": "Single points, in VASP unless another code is named, on r²SCAN+rVV10 structures that the learned potential PET-MAD searched, at 0 K with static nuclei. One-shot HSE06 is HSE06's energy and levels on r²SCAN+rVV10's orbitals, without self-consistency. It hasn't been checked against measurements. A search with twice the effort, from another seed, found a lower form, by over 0.02 J/m², in 3 of 34 films with an ending or moved ions that keep their phase. The largest gain was 0.09 J/m², or 8% of their mean surface energy. The records give the forms so found, but a film with no such start may have missed as much. With hydrogen on the faces, the levels depend on which of several nearly tied arrangements is lowest. In 33 of our first 94 watered films with several forms, those within 0.1 eV of each other differed by over 0.5 eV in the vacuum's step, and by up to 1.9 eV, or 30% of an ionisation energy."}], "members": [{"member": "nothing", "note": "Its faces have over 11 μC/cm² of uncancelled charge.", "r²SCAN+rVV10": 2.45, "r²SCAN": 2.46, "PBEsol": 2.22, "LDA": 2.22}, {"member": "1 × (OH⁻ added on the polarisation's positive face and H⁺ added on its negative one)", "r²SCAN+rVV10": -0.31, "r²SCAN": -0.31, "PBEsol": -0.3, "LDA": -0.29}], "agreement": {"margin": 0.05, "all methods": {"on_each_member's_sign": {"agree": 2, "disagree": 0}, "on_each_pair's_order": {"agree": 1, "disagree": 0}}, "r²SCAN against r²SCAN+rVV10": {"on_each_member's_sign": {"agree": 2, "disagree": 0}, "on_each_pair's_order": {"agree": 1, "disagree": 0}, "mean_difference": 0.005, "mean_absolute_difference_as_percent_of_the_mean_size": 0.4, "mean_absolute_difference_in_changes_between_members_as_percent_of_their_mean_size": 0.4}, "PBEsol against r²SCAN+rVV10": {"on_each_member's_sign": {"agree": 2, "disagree": 0}, "on_each_pair's_order": {"agree": 1, "disagree": 0}, "mean_difference": -0.11, "mean_absolute_difference_as_percent_of_the_mean_size": 8.7, "mean_absolute_difference_in_changes_between_members_as_percent_of_their_mean_size": 8.7}, "LDA against r²SCAN+rVV10": {"on_each_member's_sign": {"agree": 2, "disagree": 0}, "on_each_pair's_order": {"agree": 1, "disagree": 0}, "mean_difference": -0.105, "mean_absolute_difference_as_percent_of_the_mean_size": 9.1, "mean_absolute_difference_in_changes_between_members_as_percent_of_their_mean_size": 9.1}}}, {"quantity": "the polar shift in the film's middle, as a percentage of the crystal's", "methods_and_checks": [{"for": ["nothing"], "about": "Single points, in VASP unless another code is named, on r²SCAN+rVV10 structures that the learned potential PET-MAD searched, at 0 K with static nuclei. One-shot HSE06 is HSE06's energy and levels on r²SCAN+rVV10's orbitals, without self-consistency. It hasn't been checked against measurements. A search with twice the effort, from another seed, found a lower form, by over 0.02 J/m², in 0 of 40 bare films that keep their phase. The largest gain was 0.00 J/m², or 0% of their mean surface energy. The records give the forms so found, but a film with no such start may have missed as much."}, {"for": ["1 × (OH⁻ added on the polarisation's positive face and H⁺ added on its negative one)"], "about": "Single points, in VASP unless another code is named, on r²SCAN+rVV10 structures that the learned potential PET-MAD searched, at 0 K with static nuclei. One-shot HSE06 is HSE06's energy and levels on r²SCAN+rVV10's orbitals, without self-consistency. It hasn't been checked against measurements. A search with twice the effort, from another seed, found a lower form, by over 0.02 J/m², in 3 of 34 films with an ending or moved ions that keep their phase. The largest gain was 0.09 J/m², or 8% of their mean surface energy. The records give the forms so found, but a film with no such start may have missed as much. With hydrogen on the faces, the levels depend on which of several nearly tied arrangements is lowest. In 33 of our first 94 watered films with several forms, those within 0.1 eV of each other differed by over 0.5 eV in the vacuum's step, and by up to 1.9 eV, or 30% of an ionisation energy."}], "members": [{"member": "nothing", "note": "Its faces have over 11 μC/cm² of uncancelled charge.", "r²SCAN+rVV10": 72.0}, {"member": "1 × (OH⁻ added on the polarisation's positive face and H⁺ added on its negative one)", "r²SCAN+rVV10": 102.0}]}]}